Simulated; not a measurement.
{"material": "amorphous SiO₂/largely crystalline HfO₂ with an oxide layer of 50% Al and 50% Ga", "family": "dipole layers between amorphous silica and largely crystalline hafnia", "design": {"dopant": "Ga", "codopant": "Al", "share": 50}, "added_cations_1e14_per_cm2": {"Al": 3.63, "Ga": 3.63}, "method": "Learned potentials made this structure. NEP89 quenched the two films, and PET-MAD relaxed them, and then, with every mass set to 25 u, melted the middle of the stack at 5000 K, held it at 3200 K for 4.5 ps, cooled it to 1400 K in 9 ps and then to 100 K, and relaxed it. r²SCAN at 500 eV (PAW, Γ point, dipole correction) then relaxed it for up to 12 steps, towards 0.12 eV/Å. Atoms tagged 0 stayed where the potentials put them, and those tagged 2 moved as one body. The undoped stacks' and crystalline oxides' values were calculated beforehand in the DFT code, with the same PAW files. A threshold shift is the vacuum step of a blank, which is the same stack with a layer of HfO₂, less this stack's.", "check_against_measurements": "This method missed its check: for six elements, differences between mean shifts were 0.32 V off, where 0.25 was allowed and predicting no change gives 0.44. That supports a large change's direction, and not its size. The other quantities are unchecked. Measured with Al alone, in other stacks: +40 mV for each 10¹⁴/cm² (Suarez-Segovia et al., IEEE Electron Device Letters), and +0.12 V for 0.56 nm of its oxide (Zheng et al., IEEE Transactions on Electron Devices, 2022). No measured shift was compared for Ga.", "limits": "There is no silicon channel, gate metal or fixed charge, and the layer was put at the interface by hand. The potentials have no explicit long-range electrostatics. PET-MAD's energies favour large dipoles more than r²SCAN's do, so it probably exaggerates differences between layers. The slab's free faces can set its gap. The melt's height is fixed by an assumed volume for each oxide, which the added thickness mostly repeats.", "note": "This is one small glass. Its step scatters from glass to glass by 0.6 to 1.2 V, depending on the layer, so only the mean of many is a prediction. A state's shares are as the DFT code divides it among the atoms, and another division would give other shares.", "zero_of_the_shifts": "The blank only adds HfO₂ to HfO₂, which should shift nothing, yet its vacuum step lies 0.26 ± 0.05 V from that of the stack with no layer, for an unknown cause. So the zero of these shifts is unsure by about that much, and those from the blank were mostly more negative than the measured ones.", "threshold_shift_of_all_cells_V": {"mean": 0.173, "standard_error": 0.076, "cells": 128, "mean_from_the_stack_with_no_layer": 0.437}, "r2SCAN": {"vacuum_step_hafnia_less_silica_eV": -2.036, "slab_gap_eV": 3.721, "highest_filled_state_shares": {"O": 0.95, "Si": 0.03, "Hf": 0.0, "Ga": 0.02, "Al": 0.0}, "lowest_empty_state_shares": {"O": 0.39, "Si": 0.0, "Hf": 0.6, "Ga": 0.0, "Al": 0.01}, "threshold_shift_V": 0.214, "largest_force_left_eV_per_angstrom": 0.105, "dopants": {"Al": {"effective_coordination_number": 3.99, "oxygen_bond_angstrom": 1.787, "share_of_its_oxygens_on_Si": 0.56, "share_of_its_oxygens_on_Hf": 0.62}, "Ga": {"effective_coordination_number": 3.76, "oxygen_bond_angstrom": 1.843, "share_of_its_oxygens_on_Si": 0.67, "share_of_its_oxygens_on_Hf": 0.33}}, "Si_O_Si_bridges": 39, "oxygens_on_one_Si": 19, "O_O_bonds": 0}, "structure_from_the_learned_potentials": {"cell_angstrom": [10.5, 10.5, 28.0], "elements": "O O Si O O O O O O Si Si Si Si O O Si O Si O O O Si Si O O Si O O Si O O O O Si O Si Si O O Si O O O O O O O O Si O O O Si O O O O Si Si Si Si O Si Si O O O O O Si O O Hf O O Hf O Hf Hf O O O Hf Hf O O Hf O Hf O Hf O O O Hf O Hf O O O O O Hf O O O O O O O O O O O O O O O O Hf O O Hf Hf O O O Hf O O Hf Hf O O O Hf O O Hf Hf O Hf Hf Hf Ga O Ga O O O Al Al Al O O Al O O O Ga O O Ga O", "tags": "11001001010010001110111011101010100111100110100101100101011000010011101021212121212121112222221211111221222211121111211111121122221122221221212211111111111111111111", "positions_angstrom": [[9.02, 7.196, 13.53], [4.638, 8.217, 9.657], [0.344, 5.976, 5.974], [9.718, 9.804, 5.163], [3.446, 0.153, 10.373], [4.152, 6.838, 7.661], [7.251, 0.693, 5.047], [6.027, 4.787, 10.175], [0.529, 8.757, 7.281], [8.401, 10.04, 10.509], [0.458, 9.596, 8.654], [3.5, 6.407, 6.234], [3.244, 5.653, 14.135], [6.832, 5.11, 6.524], [0.654, 3.058, 7.706], [5.507, 4.121, 6.393], [7.103, 10.127, 9.544], [7.66, 6.397, 13.111], [8.118, 5.538, 8.967], [6.113, 8.684, 7.667], [2.242, 2.313, 9.697], [4.809, 4.019, 9.491], [7.584, 5.011, 10.402], [4.323, 5.068, 5.777], [9.108, 6.759, 16.286], [9.532, 8.701, 13.258], [6.806, 8.508, 18.547], [5.189, 3.599, 7.901], [0.842, 2.095, 8.962], [5.562, 2.706, 5.521], [8.229, 3.663, 10.998], [8.28, 10.356, 7.25], [8.873, 10.02, 16.696], [6.818, 10.139, 7.934], [4.544, 0.043, 5.131], [3.38, 1.692, 10.685], [2.827, 1.155, 13.705], [3.01, 5.231, 12.596], [9.636, 9.438, 9.642], [5.759, 1.071, 5.684], [3.595, 9.379, 7.281], [7.763, 6.167, 11.518], [3.985, 1.358, 14.869], [9.48, 6.137, 6.904], [3.088, 1.889, 12.295], [8.721, 3.647, 7.254], [3.735, 7.748, 5.272], [1.262, 6.066, 10.707], [0.486, 8.895, 5.647], [10.244, 2.451, 10.046], [8.366, 9.06, 11.879], [1.92, 6.02, 6.452], [4.563, 8.34, 8.085], [9.958, 2.462, 12.684], [1.916, 9.595, 5.202], [3.584, 5.055, 9.974], [0.292, 7.362, 5.078], [2.829, 5.922, 11.128], [8.549, 0.481, 15.387], [8.717, 0.44, 5.779], [3.476, 9.358, 5.653], [0.119, 4.393, 5.495], [10.071, 3.192, 6.49], [9.231, 2.433, 11.273], [9.642, 1.796, 5.777], [0.574, 0.648, 8.277], [4.649, 2.615, 10.278], [1.619, 8.959, 9.533], [9.803, 1.538, 15.441], [8.234, 5.179, 7.391], [8.488, 0.996, 11.176], [5.866, 0.78, 7.28], [6.668, 5.907, 21.426], [3.159, 5.834, 19.34], [4.919, 7.02, 21.135], [6.333, 4.762, 15.575], [6.666, 4.534, 22.898], [4.993, 9.457, 18.709], [1.42, 3.243, 22.526], [1.708, 1.071, 17.335], [3.169, 4.534, 22.897], [6.632, 5.654, 19.218], [8.419, 8.494, 22.522], [1.757, 10.188, 18.804], [1.421, 9.749, 20.94], [4.327, 8.417, 16.974], [8.375, 9.983, 18.793], [9.092, 2.244, 18.203], [3.167, 5.907, 21.424], [3.168, 9.784, 22.898], [10.169, 0.66, 21.422], [10.168, 4.537, 22.899], [3.169, 2.093, 22.953], [6.669, 7.343, 22.951], [2.869, 7.115, 17.79], [1.42, 4.498, 20.942], [10.249, 5.035, 16.644], [1.711, 2.083, 14.511], [2.638, 4.57, 15.137], [7.392, 5.034, 13.926], [1.06, 3.531, 17.069], [8.417, 4.498, 20.943], [8.419, 3.243, 22.526], [5.762, 9.57, 14.886], [10.169, 2.095, 22.95], [3.168, 7.343, 22.949], [4.919, 1.772, 21.136], [10.169, 7.346, 22.95], [6.167, 3.074, 18.885], [4.315, 5.791, 17.138], [1.108, 6.515, 16.87], [8.417, 9.748, 20.938], [4.834, 5.791, 14.459], [10.272, 0.185, 19.258], [6.555, 0.468, 19.318], [0.207, 8.764, 14.637], [8.418, 7.023, 21.135], [3.202, 8.578, 19.194], [5.062, 3.33, 15.956], [3.014, 2.915, 16.192], [0.467, 8.617, 12.351], [5.082, 0.566, 17.305], [10.323, 8.267, 16.595], [6.668, 0.658, 21.426], [9.386, 5.396, 18.676], [7.806, 4.52, 16.982], [10.168, 9.786, 22.892], [1.42, 8.494, 22.522], [4.918, 9.745, 20.941], [1.42, 1.775, 21.135], [4.735, 4.695, 18.749], [8.072, 3.772, 18.892], [4.92, 4.496, 20.94], [6.669, 2.093, 22.952], [6.669, 9.784, 22.897], [4.919, 8.491, 22.525], [3.568, 0.613, 19.314], [8.418, 1.774, 21.135], [3.168, 0.658, 21.426], [7.851, 6.763, 17.942], [1.418, 7.023, 21.134], [5.142, 7.694, 15.289], [10.168, 5.909, 21.426], [4.92, 3.242, 22.524], [6.728, 9.347, 13.16], [1.545, 8.859, 17.371], [1.196, 7.86, 10.821], [6.499, 7.522, 13.501], [5.42, 9.957, 12.167], [9.312, 8.205, 18.436], [4.963, 1.761, 18.673], [5.49, 0.701, 15.589], [1.777, 8.567, 13.701], [2.553, 10.08, 13.565], [3.006, 7.625, 11.62], [0.049, 2.738, 14.246], [2.844, 7.282, 14.439], [7.156, 1.251, 15.393], [3.731, 3.025, 18.18], [0.116, 1.94, 17.255], [8.538, 9.908, 14.073], [10.161, 4.288, 14.879], [4.227, 9.193, 11.064], [6.557, 6.763, 16.284]]}, "structure_after_r2SCAN": {"cell_angstrom": [10.5, 10.5, 28.0], "elements": "O O Si O O O O O O Si Si Si Si O O Si O Si O O O Si Si O O Si O O Si O O O O Si O Si Si O O Si O O O O O O O O Si O O O Si O O O O Si Si Si Si O Si Si O O O O O Si O O Hf O O Hf O Hf Hf O O O Hf Hf O O Hf O Hf O Hf O O O Hf O Hf O O O O O Hf O O O O O O O O O O O O O O O O Hf O O Hf Hf O O O Hf O O Hf Hf O O O Hf O O Hf Hf O Hf Hf Hf Ga O Ga O O O Al Al Al O O Al O O O Ga O O Ga O", "tags": "11001001010010001110111011101010100111100110100101100101011000010011101021212121212121112222221211111221222211121111211111121122221122221221212211111111111111111111", "positions_angstrom": [[8.898, 7.099, 13.517], [4.652, 8.248, 9.655], [0.344, 5.976, 5.974], [9.718, 9.804, 5.163], [3.268, 0.143, 10.371], [4.152, 6.838, 7.661], [7.251, 0.693, 5.047], [5.951, 4.691, 10.204], [0.529, 8.757, 7.281], [8.371, 10.021, 10.511], [0.458, 9.596, 8.654], [3.5, 6.407, 6.234], [3.093, 5.581, 14.017], [6.832, 5.11, 6.524], [0.654, 3.058, 7.706], [5.507, 4.121, 6.393], [7.09, 10.166, 9.541], [7.536, 6.326, 13.059], [8.077, 5.471, 8.978], [6.113, 8.684, 7.667], [1.954, 2.334, 9.94], [4.737, 3.979, 9.458], [7.508, 4.941, 10.397], [4.323, 5.068, 5.777], [9.017, 6.472, 16.221], [9.409, 8.593, 13.194], [6.648, 8.255, 18.491], [5.189, 3.599, 7.901], [0.708, 2.097, 8.974], [5.562, 2.706, 5.521], [8.116, 3.612, 11.085], [8.28, 10.356, 7.25], [8.747, 9.813, 16.64], [6.818, 10.139, 7.934], [4.544, 0.043, 5.131], [3.228, 1.678, 10.709], [2.727, 1.04, 13.669], [2.892, 5.133, 12.485], [9.629, 9.463, 9.651], [5.759, 1.071, 5.684], [3.595, 9.379, 7.281], [7.675, 6.132, 11.472], [3.85, 1.174, 14.859], [9.48, 6.137, 6.904], [3.076, 1.85, 12.334], [8.721, 3.647, 7.254], [3.735, 7.748, 5.272], [1.164, 5.977, 10.593], [0.486, 8.895, 5.647], [9.893, 2.374, 9.821], [8.285, 8.964, 11.819], [1.92, 6.02, 6.452], [4.563, 8.34, 8.085], [10.078, 2.461, 12.518], [1.916, 9.595, 5.202], [3.519, 5.031, 9.876], [0.292, 7.362, 5.078], [2.73, 5.857, 11.028], [8.451, 0.305, 15.352], [8.717, 0.44, 5.779], [3.476, 9.358, 5.653], [0.119, 4.393, 5.495], [10.071, 3.192, 6.49], [9.146, 2.384, 11.23], [9.642, 1.796, 5.777], [0.574, 0.648, 8.277], [4.475, 2.567, 10.194], [1.594, 8.906, 9.525], [9.75, 1.297, 15.323], [8.234, 5.179, 7.391], [8.441, 0.92, 11.313], [5.866, 0.78, 7.28], [6.546, 5.659, 21.353], [3.066, 5.602, 19.249], [4.798, 6.772, 21.062], [6.125, 4.693, 15.482], [6.545, 4.286, 22.825], [4.866, 9.237, 18.617], [1.299, 2.995, 22.453], [1.573, 0.795, 17.263], [3.048, 4.286, 22.824], [6.52, 5.443, 19.204], [8.298, 8.245, 22.449], [1.613, 9.959, 18.729], [1.3, 9.5, 20.866], [4.19, 8.215, 16.873], [8.245, 9.687, 18.734], [9.084, 2.251, 18.005], [3.046, 5.659, 21.35], [3.047, 9.536, 22.825], [10.048, 0.412, 21.349], [10.047, 4.288, 22.826], [3.048, 1.845, 22.879], [6.548, 7.095, 22.878], [2.791, 6.892, 17.702], [1.299, 4.25, 20.869], [10.209, 4.802, 16.679], [1.611, 1.968, 14.473], [2.516, 4.484, 15.022], [7.242, 4.974, 13.872], [1.084, 3.339, 17.02], [8.296, 4.25, 20.87], [8.298, 2.995, 22.452], [5.664, 9.515, 14.794], [10.048, 1.847, 22.877], [3.047, 7.095, 22.875], [4.798, 1.524, 21.062], [10.048, 7.098, 22.877], [6.051, 2.812, 18.889], [4.29, 5.536, 17.065], [1.032, 6.294, 16.776], [8.296, 9.5, 20.865], [4.677, 5.751, 14.357], [10.11, -0.022, 19.186], [6.452, 0.215, 19.248], [0.074, 8.664, 14.59], [8.297, 6.775, 21.061], [3.101, 8.336, 19.118], [4.965, 3.151, 15.777], [2.945, 2.819, 16.059], [0.343, 8.48, 12.294], [4.993, 0.362, 17.236], [10.193, 8.009, 16.505], [6.547, 0.409, 21.352], [9.256, 5.159, 18.574], [7.415, 4.43, 17.013], [10.047, 9.538, 22.818], [1.299, 8.245, 22.449], [4.797, 9.497, 20.868], [1.299, 1.527, 21.062], [4.653, 4.46, 18.691], [7.925, 3.572, 18.82], [4.798, 4.248, 20.867], [6.548, 1.845, 22.878], [6.548, 9.536, 22.824], [4.798, 8.243, 22.451], [3.444, 0.389, 19.234], [8.297, 1.526, 21.061], [3.047, 0.41, 21.353], [7.67, 6.531, 17.817], [1.297, 6.775, 21.06], [5.034, 7.655, 15.141], [10.047, 5.66, 21.353], [4.798, 2.994, 22.451], [6.627, 9.296, 13.052], [1.382, 8.595, 17.353], [1.086, 7.767, 10.746], [6.376, 7.468, 13.393], [5.291, 9.934, 12.12], [9.165, 7.94, 18.33], [4.835, 1.533, 18.6], [5.409, 0.627, 15.539], [1.618, 8.481, 13.635], [2.396, 9.988, 13.463], [2.916, 7.531, 11.513], [-0.057, 2.576, 14.169], [2.656, 7.186, 14.33], [7.091, 1.13, 15.395], [3.664, 2.809, 18.056], [0.073, 1.76, 17.101], [8.409, 9.788, 14.013], [9.924, 4.0, 14.959], [4.078, 9.182, 11.023], [6.433, 6.727, 16.144]]}, "run_times": ["melt and quench of 2 cells with the learned potential PET-MAD, 64 runs (164 atoms): 2,013 to 5,082 s each on 4 vCPUs (AMD EPYC, Intel Xeon).", "r²SCAN relaxation, 128 runs (164 atoms): 107 to 628 s each on 16 vCPUs (AMD EPYC, Intel Xeon).", "HSE06 single point, 4 runs (164 atoms): 346 to 918 s each on 16 vCPUs (AMD EPYC, Intel Xeon)."]}